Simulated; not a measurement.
{"formula": "YCuOSe", "space_group": "P4/nmm", "property": "lattice thermal conductivity", "of": {"temperature_K": 300}, "method": {"name": "the phonons' Boltzmann equation with three-phonon, four-phonon and isotope scattering, and wave-like tunnelling between branches, on forces from r²SCAN", "program": "The DFT code, phono3py 4.13 and FourPhonon 1.3, with our own scripts for the force constants", "known_error": "In our tests near 300 K, some in PBEsol, crystals that were too anharmonic for this method or had imaginary modes came out at 0.3 to 4 times the measured value."}, "notes": ["The crystal is taken as perfectly ordered, and any mixing of its elements on one kind of site, as in a solid solution, would usually lower the conductivity, and greatly if their masses differ widely.", "Wavevectors q are in the reciprocal axes of the conventional cell.", "The remaining notes are on the crystal's structure and ground state.", "r²SCAN puts Cu's and Ag's filled d levels too high, so such a compound's gap is typically 0.6 to 1.1 eV too narrow, and can close."], "caution": "Some of these results are doubtful; see the notes after them.", "values": {"conductivity_W_per_m_K": null}, "structure": {"origin_choice": 2, "cell": {"a": 3.872, "c": 8.737}, "sites": [["Y", "2c", 0.25, 0.25, 0.3723], ["Cu", "2a", 0.75, 0.25, 0], ["O", "2b", 0.75, 0.25, 0.5], ["Se", "2c", 0.25, 0.25, 0.8185]], "relaxed_in": "r²SCAN", "starting_structure": "a calculated one from the Materials Cloud three-dimensional crystals database, as copied in the data set Massive Atomic Diversity"}, "ground_state": {"method": "r²SCAN", "program": "dft", "energy_above_hull_meV_per_atom": 13, "magnetic_order": "none"}, "notes_on_the_results": {"notes": ["The conductivity isn't settled, since at 300 K the calculated widths of its phonons are on average 13.0% of their frequencies, and we trust this perturbation theory only up to 8%. Without four-phonon scattering, whose calculated rates are unsure once they are so high, the mean width would be 8.4%. The fitted force constants give no imaginary phonon.", "The solution itself came to 2.12 W/(m K), as a mean over directions. That and the figures below may be far off, and count as no values. In our tests, crystals that were too anharmonic mostly came out at 0.4 to 0.9 times their measured conductivities, but CuI at 4 times. The force constants were fitted to the forces in 90 randomly displaced supercells, with Born charges found by perturbation theory with r²SCAN.", "By direction, the solution came to 2.82 W/(m K) in the plane of a and b, and 0.73 along c.", "The heat capacity is 2.26 MJ/(m³ K). In displacements as large as classical thermal motion's, the cubic forces are 18% of the harmonic ones. The strongest bonds set that figure, which says little of a loosely held atom. Over all the modes, most of which carry little heat, the phonons' widths are on average 13.0% of their frequencies, and would be 8.4% without four-phonon scattering. Four-phonon collisions make 13% of the scattering of those that carry the heat.", "Half of the heat is carried by phonons below 371 cm⁻¹, and nine tenths below 491, in a spectrum that reaches 598 and whose widest gap runs from 260 to 336. Half is carried by free paths of over 3.5 nm, in modes that hold 6.0% of the heat capacity. Half is carried by phonons that are faster than 2.9 km/s, and half by those that live longer than 1.0 ps. These medians follow whichever modes still carry the heat, so more scattering can raise them. Those figures are of the mean over directions. In the worst one, half of the heat is carried by modes that hold 0.06% of the heat capacity, and the carriers' velocities have a median component that way of 2.1 km/s, and their lifetimes a median of 7.6 ps. In the best, those are 4.6%, 2.4 km/s and 0.95 ps.", "By frequency, in steps of 100 cm⁻¹ from zero, the shares of the heat are 23, 15, 7, 15, 31 and 8%. By branch, counted from the lowest at each wavevector, the first 6 carry 6, 7, 8, 1, 1 and 0%, and the other 18 together 79%.", "These are the 8 modes with the largest shares of the heat on this mesh of 1,183 wavevectors, each with its number of equivalent wavevectors, its frequency, speed and lifetime, and their joint share: branch 3 at q = (0, 0, 1/7), ×2, 23 cm⁻¹, 4.1 km/s, 46 ps, 3.3%; branch 3 at q = (1/13, 0, 0), ×4, 34 cm⁻¹, 4.5 km/s, 6.8 ps, 1.5%; branch 1 at q = (1/13, 0, 1/7), ×8, 21 cm⁻¹, 2.4 km/s, 14 ps, 1.4%; branch 3 at q = (1/13, 0, 1/7), ×8, 39 cm⁻¹, 4.0 km/s, 4.8 ps, 1.4%; branch 22 at q = (2/13, 1/13, 3/7), ×16, 491 cm⁻¹, 5.6 km/s, 1.8 ps, 0.9%; branch 2 at q = (1/13, 1/13, 0), ×4, 29 cm⁻¹, 2.7 km/s, 12 ps, 0.8%; branch 2 at q = (1/13, 1/13, 1/7), ×8, 31 cm⁻¹, 2.6 km/s, 7.6 ps, 0.8%; branch 21 at q = (2/13, 1/13, 3/7), ×16, 457 cm⁻¹, 6.4 km/s, 1.1 ps, 0.8%. The modes nearest Γ also stand for the longer waves that the mesh misses, so their shares, and those of the lowest frequencies, depend on the mesh.", "It would be 20% higher without four-phonon scattering, the same with one isotope of each element, and 3% lower by relaxation times, which treat every collision as resisting the flow. Tunnelling between modes gives 9% of it, or 0.20 W/(m K), which is left out of the shares of the heat above. Our own correction for the longest sound waves, which phono3py's mesh samples poorly, gives 4% of the conductivity. In grains of 100 nm, whose walls scatter every phonon, it is 1.98 W/(m K), or 93% as much. Of the heat in those grains, tunnelling aside, half is carried below 375 cm⁻¹ and nine tenths below 491, and the lowest three branches carry 16%. With the bulk crystal's tunnelling, the conductivity within such a grain is 2.69 W/(m K) along a, 2.69 along b and 0.55 along c. Tunnelling isn't calculated again for the mean values without four-phonon scattering, with one isotope of each element and in grains, but is held at 0.20 W/(m K).", "By the fitted force constants, the lowest optical mode at Γ is 58 cm⁻¹, moving the atoms mostly perpendicular to c, with 47% of its kinetic energy on Cu and 43% on Y; and the lowest mode of the waves that double the cell, at Z, is 35 cm⁻¹, moving the atoms mostly perpendicular to c, with 68% of its kinetic energy on Y, 13% on Se and 11% on O. Under 40 cm⁻¹ the fit can be off by tens of cm⁻¹, and can hide a weak instability.", "At 300 K its phonons are strongly damped. Heat then also shifts their frequencies, which is left out, and can change the value by a third or more.", "A separate calculation of its harmonic spectrum, by frozen waves, found no imaginary mode at its own wavevectors."]}, "run_times": {"this_property": ["Drawing of randomly displaced supercells: 1 s on 4 vCPUs (AMD EPYC).", "r²SCAN single point, 80 runs: from 15 s (24 atoms, 12 k-points) to 42 s (40 atoms, 10 k-points) on 4 vCPUs (AMD EPYC), summing to 38 min.", "r²SCAN single point, 14 runs: from 12 s (40 atoms, 12 k-points) to 28 s (40 atoms, 3×3×3 k-mesh) on 16 vCPUs (AMD EPYC), summing to 4.0 min.", "r²SCAN DFPT permittivity and Born charges with their ground state (8 atoms, 100 k-points, further k-points of its own for the field's response): 45 s on 4 vCPUs (AMD EPYC).", "phono3py and FourPhonon, phonon Boltzmann transport with three-phonon scattering and randomly sampled four-phonon processes, after a fit of force constants to given forces (8 atoms, 1,183 three-phonon q-points): 2.2 min on 16 vCPUs (AMD EPYC).", "Together these used 4.3 vCPU-hours."]}}